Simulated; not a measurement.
{"formula": "SiC", "space_group": "F-43m", "property": "a dopant's or impurity's charge states, levels and formation energy", "of": {"defect": "Ni on C's site"}, "series": ["Guests on C's site in SiC (F-43m)", "Ni on C's site in different crystals"], "results": {"r²SCAN": {"method": {"name": "r²SCAN supercell at one k-point, searched from several starting structures in PBEsol, corrected for its size, and set against HSE06's band edges, with the energies of the states that are stable or nearly so from a larger supercell of 144 atoms", "program": "VASP 6.6.1 for the supercells and the alignment of the band edges, and our DFT code for the host's permittivities, gap in HSE06 and competing phases, with our own scripts for the search, the relaxations and the size correction", "known_error": "As it's run here, against 45 measured levels of 3d metals on a site (19 in Si or Ge), this method was 0.21 eV off on average, or 17% of the gap (101% at worst), and mostly too high, where guessing mid-gap is 24% off. Any that it didn't find in the gap (8) count as at its edge. That missed our pass mark, since it often mistook the change from one guest to another. As it's run here, 30 levels of 3d metals were 0.19 eV from measured ones on average, or 22% of their mean depth, and mostly too high. Any that it didn't find in the gap (1) count as at its edge. The tests of the method as it's run here weren't blind: the calculation, and our rules for which values count, were refined after results on those cases had been seen, though nothing was fitted to them. With earlier builds and no larger supercell, a blind test passed our mark on 28 levels of Ti to Cu, nearly all in tetrahedral semiconductors, whose depths were 0.18 eV from measured ones on average (21% of the mean depth), though both in gaps of over 3.5 eV were 0.8 eV too high. Formation energies were checked only for 8 interstitial 3d metals in Si, and were 0.43 eV (16%) from measured ones on average, and mostly too low.", "formation_energies": "They are VASP's, all lowered by 0.04 eV, which is our DFT code's difference from it on single points at a charge of +2, each with its own elements. That is because VASP's PAW files here are lighter."}, "values": {"host_band_gap_in_HSE06_eV": 2.23, "stable_charges": null, "transition_levels": [{"charges": "+2/+1", "above_valence_band_eV": null, "below_conduction_band_eV": null}, {"charges": "+1/0", "above_valence_band_eV": null, "below_conduction_band_eV": null}], "formation_energy_with_fermi_level_at_valence_band_top_eV": {"+2": 1.78, "+1": null, "0": 5.48, "-1": 8.3}, "formation_energy_with_fermi_level_in_mid_gap_eV": null, "growth_for_these_energies": {"favours_the_defect": "most", "chemical_potentials_from_elements_at_0_K_eV": {"Ni": -0.63, "C": -0.28}, "in_equilibrium_with": ["solid NiSi from the Materials Project"]}, "unpaired_electrons": {"+2": 0, "+1": 1, "0": 0}}, "bader_charges": {"method": "Bader's partition of r²SCAN's density in our DFT code, on VASP's structures and spins, in units of e. They are usually much smaller than formal charges.", "by_the_cell's_charge": {"+2": {"guest": -0.8, "atom_that_it_replaces": -2.89, "nearest_neighbours": [{"element": "Si", "count": 6, "mean_charge": 2.74, "in_the_perfect_crystal": 2.89}, {"element": "C", "count": 3, "mean_charge": -2.77, "in_the_perfect_crystal": -2.89}]}, "0": {"guest": -1.82, "atom_that_it_replaces": -2.89, "nearest_neighbours": [{"element": "Si", "count": 4, "mean_charge": 2.57, "in_the_perfect_crystal": 2.89}]}}}, "second_code": {"method": "Our DFT code repeated the stable states in r²SCAN as single points on VASP's structures and spins, with its own PAW files and its own energies of the elements. It then searched each for a lower electronic state, with the spin free and the atoms held. The structures, the band edges, any change in a larger supercell and any hydrogen-like estimate are taken from the first calculation, so those aren't checked. For a localised carrier only the closed shell at its structure was repeated, since its energy is taken from that.", "search_by_charge": {"+2": "It found no state more than 0.05 eV lower.", "0": "It found no state more than 0.05 eV lower."}}}, "HSE06": {"method": {"name": "HSE06 supercell at one k-point, with the atoms relaxed from where r²SCAN left them after a search in PBEsol, and corrected for its size, with r²SCAN's changes of energy in a larger supercell of 144 atoms", "program": "Our DFT code, after the semilocal runs in VASP 6.6.1, with our own scripts for the search, the relaxations and the size correction", "known_error": "As it's run here, against 45 measured levels of 3d metals on a site (19 in Si or Ge), this method was 0.18 eV off on average, or 16% of the gap (101% at worst), where guessing mid-gap is 24% off. Any that it didn't find in the gap (7) count as at its edge. That missed our pass mark, since it often mistook the change from one guest to another. As it's run here, 30 levels of 3d metals were 0.18 eV from measured ones on average, or 21% of their mean depth. Any that it didn't find in the gap (5) count as at its edge. The tests of the method as it's run here weren't blind: the calculation, and our rules for which values count, were refined after results on those cases had been seen, though nothing was fitted to them."}, "values": {"host_band_gap_eV": 2.23, "stable_charges": [2, 1, 0], "transition_levels": [{"charges": "+2/+1", "above_valence_band_eV": 1.73, "below_conduction_band_eV": 0.5}, {"charges": "+1/0", "above_valence_band_eV": 2.0, "below_conduction_band_eV": 0.23}]}}, "DD-RSH-CAM": {"method": {"name": "DD-RSH-CAM supercell at one k-point, with the atoms relaxed from where r²SCAN left them after a search in PBEsol, and corrected for its size, with r²SCAN's changes of energy in a larger supercell of 144 atoms", "program": "Our DFT code, after the semilocal runs in VASP 6.6.1, with our own scripts for the search, the relaxations and the size correction", "known_error": "As it's run here, against 42 measured levels of 3d metals on a site (19 in Si or Ge), this method was 0.23 eV off on average, or 19% of the gap (89% at worst), where guessing mid-gap is 24% off. Any that it didn't find in the gap (7) count as at its edge. That missed our pass mark, since it often mistook the change from one guest to another. It gave no value for 3 more. As it's run here, 27 levels of 3d metals were 0.44 eV from measured ones on average, or 51% of their mean depth. We count that as a miss. Any that it didn't find in the gap (7) count as at its edge. It gave no value for 3 more, which may be the harder ones. The tests of the method as it's run here weren't blind: the calculation, and our rules for which values count, were refined after results on those cases had been seen, though nothing was fitted to them."}, "values": {"host_band_gap_eV": 2.44, "stable_charges": [2, 1, 0], "transition_levels": [{"charges": "+2/+1", "above_valence_band_eV": 1.8, "below_conduction_band_eV": 0.64}, {"charges": "+1/0", "above_valence_band_eV": 2.18, "below_conduction_band_eV": 0.27}]}}}, "agreement": "The functionals HSE06 and DD-RSH-CAM agree that this defect can turn positive (a donor level), and that it is stable at a charge of +2, +1 and 0. A level counts here however deep it is, and needn't dope the crystal. The defect has no settled list of charges in r²SCAN. Of the levels that can be compared, (+2/+1) differs most: HSE06 and DD-RSH-CAM put it 78% and 74% of the way up their gaps, and differ by 4% of the gap. Levels that aren't settled in r²SCAN are left out of this comparison, and may differ more. These results aren't independent: the hybrids start from r²SCAN's structures and spins, or from each other's, and try no other charge, and r²SCAN takes HSE06's band edges.", "formation_energy_from_the_elements_in_mid_gap": {"about": "The guest comes from its element at 0 K, and any atom that it replaces returns to its own, so no compound limits their chemical potentials. The Fermi level is in the middle of HSE06's gap, and each method has its own lowest charge there. The elements have r²SCAN's structures and magnetic orders in each method, but for weak moments and moves worth under 0.05 eV, and any change that r²SCAN found in a larger supercell is added in each. Unless it's noted otherwise, the r²SCAN and rev-vdW-DF2 values are VASP's, shifted by our DFT code's difference from it on single points in r²SCAN. The HSE06 value comes from the same code and supercells as its levels, with no dispersion forces. The rev-vdW-DF2 value comes from single points in VASP on r²SCAN's structures and spins, at each charge within 0.5 eV of the lowest in r²SCAN. HSE06's and rev-vdW-DF2's formation energies haven't been checked against measurements. HSE06's value rests on elemental Ni, and a hybrid is poorly suited to a magnetic metal.", "r²SCAN": {"no_value": "It isn't settled in this method."}, "HSE06": {"program": "our DFT code", "charge": 2, "energy_eV": 3.6, "by_charge_with_fermi_level_at_valence_band_top_eV": {"+2": 1.38, "+1": 3.1, "0": 5.1}}, "rev-vdW-DF2": {"no_value": "It isn't settled in this method."}}, "explaining_quantities": {"about": "These are for the first supercell, and the charges that came out stable, except those whose energy is only an estimate. Each functional relaxes from the last one's structure, and stops once it's predicted to gain under 8 meV more (16 in r²SCAN, after its first step), so distances may be a few hundredths of an Å off its own minimum, or still the last one's. One k-point can split bonds that should be equal, by as much as 6% for a soft centre in a narrow gap, and so a splitting of that size doesn't show a real distortion. A guest's move off its site may be false too. Orbitals are Kohn–Sham ones at the supercell's one k-point, which misses the band edges, and count from that functional's own valence-band top with no correction for the cell's charge, so they aren't transition levels. The nearest atoms needn't all be bonded.", "host_band_edges_on_r²SCAN's_structure_with_the_mean_potentials_aligned": {"r²SCAN": {"valence_band_top_eV": 0.0, "conduction_band_bottom_eV": 1.72}, "HSE06": {"valence_band_top_eV": -0.49, "conduction_band_bottom_eV": 1.74}}, "host_static_permittivity_in_r²SCAN_principal_values": [9.9, 9.9, 9.9], "r²SCAN": {"moments_and_shares": "within VASP's atomic spheres", "nearest_atoms_of_the_replaced_atom_Å": {"Si": [1.89, 1.89, 1.89, 1.89]}, "by_charge": {"+2": {"is_settled": false, "nearest_atoms_Å": {"Si": [2.12, 2.12, 2.12, 2.56, 2.56, 2.56], "C": [2.12, 2.12, 2.13]}, "guest_off_its_site_Å": 1.38, "largest_move_of_a_host_atom_Å": 0.21, "the_cell's_moment_μB": 0, "highest_filled_orbital": {"eV": -0.23, "percent_on_the_guest": 20}, "lowest_empty_orbital": {"eV": 2.12, "percent_on_the_guest": 16}}, "+1": {"is_settled": false, "nearest_atoms_Å": {"C": [2.08, 2.09, 2.09], "Si": [2.12, 2.12, 2.12, 2.48, 2.48, 2.49]}, "guest_off_its_site_Å": 1.53, "largest_move_of_a_host_atom_Å": 0.16, "percent_of_the_trapped_carrier_on_the_guest": 13}, "0": {"is_settled": false, "nearest_atoms_Å": {"Si": [2.05, 2.06, 2.12, 2.13]}, "guest_off_its_site_Å": 0.3, "largest_move_of_a_host_atom_Å": 0.34, "the_cell's_moment_μB": 0, "highest_filled_orbital": {"eV": 1.48, "percent_on_the_guest": 32}, "lowest_empty_orbital": {"eV": 2.32, "percent_on_the_guest": 35}}}}, "HSE06": {"moments_and_shares": "Hirshfeld's and Voronoi's, in our DFT code", "nearest_atoms_of_the_replaced_atom_Å": {"Si": [1.89, 1.89, 1.89, 1.89]}, "by_charge": {"+2": {"nearest_atoms_Å": {"C": [2.11, 2.12, 2.12], "Si": [2.13, 2.13, 2.13, 2.56, 2.56, 2.56]}, "guest_off_its_site_Å": 1.38, "largest_move_of_a_host_atom_Å": 0.21, "the_cell's_moment_μB": 0, "highest_filled_orbital": {"eV": -0.27, "percent_on_the_guest": 6}, "lowest_empty_orbital": {"eV": 2.77, "percent_on_the_guest": 6}}, "+1": {"nearest_atoms_Å": {"Si": [2.11, 2.11, 2.16, 2.16]}, "guest_off_its_site_Å": 0.24, "largest_move_of_a_host_atom_Å": 0.35, "the_cell's_moment_μB": 1, "moment_on_the_guest_μB": 0.15, "highest_filled_orbital": {"eV": 1.38, "percent_on_the_guest": 20}, "lowest_empty_orbital": {"eV": 2.4, "percent_on_the_guest": 15}}, "0": {"nearest_atoms_Å": {"Si": [2.07, 2.07, 2.14, 2.15]}, "guest_off_its_site_Å": 0.33, "largest_move_of_a_host_atom_Å": 0.36, "the_cell's_moment_μB": 0, "highest_filled_orbital": {"eV": 1.6, "percent_on_the_guest": 17}, "lowest_empty_orbital": {"eV": 2.93, "percent_on_the_guest": 9}}}}, "DD-RSH-CAM": {"moments_and_shares": "Hirshfeld's and Voronoi's, in our DFT code", "nearest_atoms_of_the_replaced_atom_Å": {"Si": [1.89, 1.89, 1.89, 1.89]}, "by_charge": {"+2": {"nearest_atoms_Å": {"C": [2.12, 2.12, 2.12], "Si": [2.12, 2.12, 2.12, 2.56, 2.56, 2.56]}, "guest_off_its_site_Å": 1.38, "largest_move_of_a_host_atom_Å": 0.21, "the_cell's_moment_μB": 0, "highest_filled_orbital": {"eV": -0.3, "percent_on_the_guest": 3}, "lowest_empty_orbital": {"eV": 3.03, "percent_on_the_guest": 6}}, "+1": {"nearest_atoms_Å": {"Si": [2.1, 2.11, 2.16, 2.17]}, "guest_off_its_site_Å": 0.27, "largest_move_of_a_host_atom_Å": 0.36, "the_cell's_moment_μB": 1, "moment_on_the_guest_μB": -0.04, "highest_filled_orbital": {"eV": 1.38, "percent_on_the_guest": 18}, "lowest_empty_orbital": {"eV": 2.68, "percent_on_the_guest": 13}}, "0": {"nearest_atoms_Å": {"Si": [2.07, 2.07, 2.14, 2.15]}, "guest_off_its_site_Å": 0.34, "largest_move_of_a_host_atom_Å": 0.37, "the_cell's_moment_μB": 0, "highest_filled_orbital": {"eV": 1.65, "percent_on_the_guest": 16}, "lowest_empty_orbital": {"eV": 3.18, "percent_on_the_guest": 6}}}}}, "structure": {"host": {"relaxed_in": "r²SCAN", "relaxed_by": "our DFT code", "cell": {"a": 4.357}, "sites": [["Si", "4a", 0, 0, 0], ["C", "4c", 0.25, 0.25, 0.25]], "starting_structure": "a measured one from the Crystallography Open Database"}, "defect_in_r²SCAN": {"supercell_vectors_Å": [[0.0, -4.357, 8.713], [8.713, 0.0, 4.357], [-4.357, 8.713, 0.0]], "the_16_nearest_atoms_from_the_guest_by_charge_Å": {"+2, not settled": [["Si", 0.37, -2.05, 0.37], ["C", 1.39, -0.79, 1.39], ["Si", -2.06, 0.38, 0.37], ["Si", 0.37, 0.37, -2.06], ["C", -0.78, 1.4, 1.39], ["C", 1.39, 1.39, -0.79], ["Si", 0.29, 0.3, 2.52], ["Si", 0.29, 2.53, 0.28], ["Si", 2.53, 0.29, 0.28], ["C", -0.81, -3.01, 1.39], ["C", 1.39, -3.01, -0.82], ["C", -3.02, -0.8, 1.39], ["C", 1.4, -0.81, -3.01], ["C", -3.01, 1.4, -0.81], ["C", -0.81, 1.4, -3.02], ["Si", -1.98, -1.98, -1.98]], "+1, not settled": [["C", -0.87, 1.34, 1.33], ["C", 1.34, -0.86, 1.34], ["C", 1.34, 1.35, -0.87], ["Si", 0.28, -2.08, 0.29], ["Si", -2.08, 0.27, 0.27], ["Si", 0.28, 0.28, -2.08], ["Si", 2.46, 0.22, 0.21], ["Si", 0.22, 0.22, 2.46], ["Si", 0.22, 2.47, 0.21], ["C", 1.3, -3.08, -0.89], ["C", -0.9, -3.08, 1.3], ["C", -3.08, -0.89, 1.3], ["C", -3.08, 1.31, -0.89], ["C", 1.3, -0.89, -3.08], ["C", -0.9, 1.3, -3.08], ["Si", -2.05, -2.02, -2.03]], "0, not settled": [["Si", 1.35, 0.86, -1.29], ["Si", -1.34, 0.86, 1.31], ["Si", -1.14, -1.43, -1.09], ["Si", 1.13, -1.42, 1.12], ["C", 0.01, 1.89, -2.19], ["C", 0.0, 1.89, 2.21], ["C", 2.23, 1.91, 0.02], ["C", -2.23, 1.92, 0.02], ["C", -2.19, -0.29, -2.16], ["C", 2.19, -0.29, 2.19], ["C", 2.3, -0.33, -2.28], ["C", -2.3, -0.33, 2.31], ["C", 0.0, -2.48, -2.16], ["C", -0.01, -2.48, 2.2], ["C", -2.2, -2.49, 0.02], ["C", 2.2, -2.49, 0.0]]}}}, "notes": {"on all the methods": ["Charges from +2 to −4 were calculated, in a supercell of 72 atoms whose images lie 9.7 Å apart. There, at one mean-value k-point, away from Γ, VASP relaxed 68 defect structures with PBEsol, and then, with r²SCAN, the best at each charge that the defect held. A relaxation stops, often at its first step in the second functional, once it is predicted to gain under 4 meV more in the first or 8 meV in the second (16 after its first step), and that gain is counted. One that runs out of steps may have up to 50 meV left. The size correction (after Kumagai and Oba) uses a static permittivity of 9.9. Of the structures in PBEsol, 28 began from random distortions, at charges of +2, +1 and 0. Where PBEsol left other forms near the best there, the lowest few were relaxed in r²SCAN too. Last, two in PBEsol began from the best structure of a nearby charge. That stage found no clearly lower state that is counted.", "Only the nearest neighbours are listed, so longer bonds may be left out.", "Every value leaves out spin–orbit coupling, which in r²SCAN hardly changes the host's gap.", "The host was relaxed with its symmetry kept. On a coarser k-mesh that both codes took, VASP's gap with the supercell's PAW files differs from our DFT code's in HSE06 by +0.004 eV (+0.2%), and in DD-RSH-CAM by +0.025 eV (+1.0%).", "DD-RSH-CAM's share of exact exchange comes from the electronic permittivity in r²SCAN, and wasn't made self-consistent. Fitted to the screening in the random-phase approximation on r²SCAN's bands, its inverse range is 1.45 Å⁻¹.", "The search can still miss a lower structure. In 91 settled defects of a random sample, twelve further random starting structures at each charge that they held lowered the least energy at some Fermi level by over 0.1 eV in 11, in r²SCAN's first supercell. The median of those falls was 0.4 eV (17% of the gap), and the largest 1.9 eV. Counting unstable charges too, 27 of 424 states fell by over 0.1 eV. This record's values include no such further random structures.", "To scale any error here, 0.1 eV is 4.5% of this crystal's gap in HSE06. The tests and other runs of ours that the methods' notes cite mostly used earlier builds of the programs."], "on r²SCAN": ["Aligned by the mean electrostatic potential, HSE06's valence-band top lies 0.49 eV below r²SCAN's, and its conduction-band bottom 0.01 eV above r²SCAN's, whose gap is 1.72 eV with the supercell's settings. Unless it is said below, a deep level stays put while those edges move, so its depth changes by that edge's shift.", "With r²SCAN, VASP also relaxed the states that are stable or nearly so in a larger supercell, of 144 atoms whose images lie 12.7 Å apart, and corrected them likewise. That changed their energies by −0.11 eV at +2, −0.01 eV at +1, −0.08 eV at +1 with the electron trapped and +0.09 eV at 0. The results include those changes, while the structures and the relaxation that follows a capture are the first cell's. Any other charge takes the change of the nearest one that was repeated without a trapped carrier. Counting from the valence-band top, the first cell alone gave (+2/+1) at 1.53 eV; (+1/0) at 1.97 eV. Not all of that is settled. A still larger cell might move the formation energy by up to as much again, either way.", "The charges' crossing (+2/0) lies 1.85 eV above the valence-band top.", "At a charge of 0, it has 4 Si at 2.05 to 2.13 Å, where C had 4 Si at 1.89 Å, and lies 0.3 Å off the site. At a charge of +2, it has 6 Si at 2.12 to 2.56 Å and 3 C at 2.12 Å, where C had 4 Si at 1.89 Å (of which 1 Si is now 3.43 Å away), and lies 1.4 Å off the site. At a charge of +1 the defect has the localised electron. 32% of its orbital is on one Si, with 13% on one Ni nearby. The Si's 3 bonds to C, of 1.84 Å, lengthen by 0.04 Å.", "The following capture's numbers are only for information, and aren't settled, since the energy of one of its two charges isn't. At a charge of +1 the defect can capture a hole from the valence-band top, which frees 1.63 eV. The atoms then move, by 1.3 amu^½ Å in mass-weighted distance, and give 0.41 eV to phonons, so the emission peaks at 1.22 eV. Of that relaxation, 0.12 eV is the correction for the cell's size, mostly for the ions' polarisation beyond it. The motion and its forces are only those within the cell. By the forces that set off that motion, the phonons' mean energy is 73 meV, and so the Huang–Rhys factor is 5.6. That makes the band 0.40 eV wide at half its height in the cold, and 0.43 eV at 300 K. The two states' parabolas cross 0.93 eV up, which is the classical barrier to capture without light. Any error in HSE06's gap passes into these energies.", "Where Ni has a partly filled d or f shell, its levels are less sure, since r²SCAN misplaces such a shell.", "At a charge of +1 the electron is loosely trapped. In our tests such ones came out up to 1.1 eV deeper than in HSE06, so that charge's energy and levels aren't settled. That charge may be the lowest in mid-gap, so the energy there isn't settled.", "These numbers aren't settled, and are only for information. The charges that came out stable are +2, +1 and 0. With the Fermi level at the valence-band top, the formation energy came out at 3.42 eV at a charge of +1. A localised carrier's energy is from an orbital of the distorted cell without it, and moves with its band edge from r²SCAN to HSE06. Counted from the valence-band top, the runs put the level (+2/+1) at 1.63 eV and the level (+1/0) at 2.06 eV. In mid-gap the formation energy came out at 4.01 eV.", "With the Fermi level at the valence-band top, the formation energy is 11.62 eV at a charge of −2, 15.46 eV at −3 and 19.67 eV at −4. By these runs those charges are never stable, and in a larger cell the defect may not keep them.", "The chemical potentials rest on energies at 0 K in r²SCAN, by our DFT code, of the elements, the host and any competing phases, each relaxed within its symmetry and searched for lower magnetic states in small cells. Those phases were picked from lists of known and predicted crystals by earlier calculations and learned potentials' estimates, so one may have been missed. Unmeasured cells that seem to be only the host with a little of the guest weren't counted.", "The formation energy depends only on the difference between the two chemical potentials, and other pairs may give the same."], "on HSE06": ["Our DFT code then relaxed the perfect cell and nine of the defect's structures in HSE06, on the same lattice. The perfect cell's atoms hardly moved. The valence-band top is the perfect cell's highest level, moved by HSE06's step from its k-point to the true top, and the gap of 2.2 eV is HSE06's by our DFT code.", "At each structure's end our DFT code searched for a lower electronic state, with the net spin free. The atoms were held in that search, so it can miss a state that is lower only once they have moved. For the states that count it found none more than 0.03 eV lower.", "With r²SCAN, VASP also relaxed the states that are stable or nearly so in a larger supercell, of 144 atoms whose images lie 12.7 Å apart, and corrected them likewise. That changed their energies by −0.11 eV at +2, −0.08 eV at +1 and +0.09 eV at 0. HSE06 wasn't run in that cell, and its energies at those charges are given the same changes. Any other charge takes the change of the nearest one that was repeated without a trapped carrier. Where its own electron is spread and not trapped, that state takes the change of the one without it.", "As the Fermi level rises through the gap, the defect's charge goes from +2 to +1, then 0. (+2/+1) lies 1.73 eV above the valence-band top and 0.50 eV below the conduction-band bottom. (+1/0) lies 2.00 eV above the valence-band top and 0.23 eV below the conduction-band bottom. No negative state was found to be stable in the gap.", "Counting from the valence-band top, the study from r²SCAN's energies, in the same gap, has (+2/+1) at 1.63 eV; (+1/0) unsettled at 2.06 eV. That study's energy at a charge of +1 isn't plain r²SCAN's, whose self-interaction tends to spread a carrier. The trapped electron's energy is taken from its orbital, as calculated in the same structure without that carrier. Not all of that study's levels are settled.", "At a charge of 0, it has 4 Si at 2.07 to 2.15 Å, where C had 4 Si at 1.89 Å, and lies 0.3 Å off the site. At a charge of +1, with one unpaired electron and 45% of the atoms' spin on one Ni and two Si, it has 4 Si at 2.11 to 2.16 Å, where C had 4 Si at 1.89 Å. At a charge of +2, it has 3 C at 2.12 Å and 6 Si at 2.13 to 2.56 Å, where C had 4 Si at 1.89 Å (of which 1 Si is now 3.42 Å away), and lies 1.4 Å off the site.", "In HSE06 some of the charge is in a band at a charge of −3 and −4, so those are left out.", "The defect's own relaxation in HSE06 gained 0.00 eV at +2, 0.01 eV at +1, 0.02 eV at 0, 0.02 eV at −1 and 0.02 eV at −2. With self-interaction taken out, the study in r²SCAN traps an electron 0.60 eV from the conduction-band bottom, at a charge of +1. Methods can differ by half an eV or more on such a carrier, even on one structure.", "At a charge of +1 the defect can capture a hole from the valence-band top, which frees 1.73 eV. Its luminescence isn't settled, since in one parabola the forces would account for under half of the relaxation within the cell (as where a bond forms or breaks, or more rarely where one k-point sets the two states' unlike orientations apart in energy). The atoms then move, by 9.6 amu^½ Å in mass-weighted distance. Any error in HSE06's gap passes into these energies.", "Where Ni has a partly filled d or f shell, its levels are less sure, since its starting structures and spins come from semilocal functionals, and a hybrid too can misplace such a shell."], "on DD-RSH-CAM": ["Our DFT code then relaxed the perfect cell and nine of the defect's structures in DD-RSH-CAM, on the same lattice. The perfect cell's atoms hardly moved. The valence-band top is the perfect cell's highest level, moved by DD-RSH-CAM's step from its k-point to the true top, and the gap of 2.4 eV is DD-RSH-CAM's by our DFT code. DD-RSH-CAM's share of exact exchange falls from 100% at short range to 15% at long range, which is the inverse of the crystal's electronic permittivity, and is half way between at 0.3 Å.", "At each structure's end our DFT code searched for a lower electronic state, with the net spin free. The atoms were held in that search, so it can miss a state that is lower only once they have moved. For the states that count it found none more than 0.03 eV lower.", "With r²SCAN, VASP also relaxed the states that are stable or nearly so in a larger supercell, of 144 atoms whose images lie 12.7 Å apart, and corrected them likewise. That changed their energies by −0.11 eV at +2, −0.08 eV at +1 and +0.09 eV at 0. DD-RSH-CAM wasn't run in that cell, and its energies at those charges are given the same changes. Any other charge takes the change of the nearest one that was repeated without a trapped carrier. Where its own electron is spread and not trapped, that state takes the change of the one without it.", "As the Fermi level rises through the gap, the defect's charge goes from +2 to +1, then 0. (+2/+1) lies 1.80 eV above the valence-band top and 0.64 eV below the conduction-band bottom. (+1/0) lies 2.18 eV above the valence-band top and 0.27 eV below the conduction-band bottom. No negative state was found to be stable in the gap (though the crossing (0/−1) lies only 0.46 eV inside the conduction band).", "Counting from the valence-band top, the study from r²SCAN's energies, in HSE06's gap of 2.2 eV, has (+2/+1) at 1.63 eV; (+1/0) unsettled at 2.06 eV. That puts (+2/+1) 0.60 eV below HSE06's conduction-band bottom. That study's energy at a charge of +1 isn't plain r²SCAN's, whose self-interaction tends to spread a carrier. The trapped electron's energy is taken from its orbital, as calculated in the same structure without that carrier. Not all of that study's levels are settled.", "At a charge of 0, it has 4 Si at 2.07 to 2.15 Å, where C had 4 Si at 1.89 Å, and lies 0.3 Å off the site. At a charge of +1, with one unpaired electron and 43% of the atoms' spin on four Si, it has 4 Si at 2.10 to 2.17 Å, where C had 4 Si at 1.89 Å, and lies 0.3 Å off the site. At a charge of +2, it has 6 Si at 2.12 to 2.56 Å and 3 C at 2.12 Å, where C had 4 Si at 1.89 Å (of which 1 Si is now 3.42 Å away), and lies 1.4 Å off the site.", "In DD-RSH-CAM some of the charge is in a band at a charge of −3 and −4, so those are left out.", "The defect's own relaxation in DD-RSH-CAM gained 0.00 eV at +2, 0.03 eV at +1, 0.02 eV at 0, 0.03 eV at −1 and 0.03 eV at −2. With self-interaction taken out, the study in r²SCAN traps an electron 0.60 eV from the conduction-band bottom, at a charge of +1. Methods can differ by half an eV or more on such a carrier, even on one structure.", "At a charge of +1 the defect can capture a hole from the valence-band top, which frees 1.80 eV. Its luminescence isn't settled, since in one parabola the forces would account for under half of the relaxation within the cell (as where a bond forms or breaks, or more rarely where one k-point sets the two states' unlike orientations apart in energy). The atoms then move, by 9.5 amu^½ Å in mass-weighted distance. Any error in DD-RSH-CAM's gap passes into these energies.", "Where Ni has a partly filled d or f shell, its levels are less sure, since its starting structures and spins come from semilocal functionals, and a hybrid too can misplace such a shell."]}, "run_times": ["HSE06 single point, with a search for lower states, in our DFT code (72 atoms): 85 s on 8 vCPUs (AMD EPYC).", "HSE06 relaxation, with a search for lower states, in our DFT code, 2 runs (72 atoms): 34 to 293 s each on 8 vCPUs (AMD EPYC, Intel Xeon).", "HSE06 band edges of the host in our DFT code (2 atoms): 5 s on 16 vCPUs (AMD EPYC).", "HSE06 relaxation, with a search for lower states, in our DFT code, 9 runs (72 atoms): 14 to 27 s each on one H200.", "DD-RSH-CAM single point, with a search for lower states, in our DFT code (72 atoms): 107 s on 8 vCPUs (AMD EPYC).", "DD-RSH-CAM relaxation, with a search for lower states, in our DFT code, 2 runs (72 atoms): 48 to 242 s each on 8 vCPUs (AMD EPYC).", "DD-RSH-CAM band edges of the host in our DFT code (2 atoms): 7 s on 16 vCPUs (AMD EPYC).", "DD-RSH-CAM relaxation, with a search for lower states, in our DFT code, 9 runs (72 atoms): 26 to 43 s each on one H200.", "HSE06 single point, with a search for lower states, in our DFT code (72 atoms): 9 s on one H200.", "DD-RSH-CAM single point, with a search for lower states, in our DFT code (72 atoms): 10 s on one H200.", "HSE06 single point of a reference in our DFT code, 2 runs (1 to 4 atoms): 16 to 65 s each on 8 vCPUs (AMD EPYC).", "r²SCAN single point, with a search for lower states, in our DFT code, 4 runs (72 atoms): 32 to 68 s each on 8 vCPUs (AMD EPYC, Intel Xeon).", "r²SCAN single point of a reference in our DFT code, 2 runs (1 to 4 atoms): 4 s each on 8 vCPUs (AMD EPYC)."]}